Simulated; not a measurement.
{"formula": "(H3O)SO3F", "space_group": "Pnma", "property": "effective masses", "method": {"name": "r²SCAN+rVV10 without spin–orbit coupling or phonons, as the bare bands' conductivity masses, averaged over each edge's carriers at 300 K", "program": "The DFT code and BoltzTraP2 26.3.1"}, "notes": ["A carrier's mass is the harmonic mean over directions.", "The distance to the next band is the least at one k-point, among the states within 0.1 eV of the edge.", "Coordinates of k are in the reciprocal axes of the conventional cell.", "The remaining notes are on the crystal's structure and ground state.", "In a crystal of molecules, the gap in r²SCAN+rVV10 was typically 35 to 45% narrower than by G₀W₀ in our tests."], "caution": "Some of these results are doubtful; see the notes after them.", "structure": {"cell": {"a": 7.726, "b": 6.338, "c": 7.181}, "sites": [["H", "4c", 0.2322, 0.25, 0.0813], ["H", "8d", 0.0728, 0.1198, 0.1848], ["S", "4c", 0.0464, 0.25, 0.6919], ["O", "4c", 0.1489, 0.25, 0.1853], ["O", "4c", 0.4153, 0.25, 0.9498], ["O", "8d", 0.0606, 0.0594, 0.8024], ["F", "4c", 0.2214, 0.25, 0.5781]], "relaxed_in": "r²SCAN+rVV10", "starting_structure": "a calculated one from the Materials Project"}, "values": {"electron_mass_mₑ": 0.57, "electron_masses_by_direction_mₑ": {"along a": 0.54, "along b": 0.57, "along c": 0.6}, "electron_density_of_states_mass_mₑ": 0.57, "effective_density_of_conduction_states_at_300_K_per_cm3": 1.1e+19, "conduction_bottom_at": "Γ", "distance_to_the_next_conduction_band_eV": 1.6, "hole_mass_mₑ": 6.6, "hole_masses_by_direction_mₑ": {"along b": 4.7, "along c": 5.1, "along a": 22}, "hole_density_of_states_mass_mₑ": 9.5, "effective_density_of_valence_states_at_300_K_per_cm3": 7.3e+20, "valence_top_at": "near k = (0, 0, 0.42)", "distance_to_the_next_valence_band_eV": 0.0}, "ground_state": {"method": "r²SCAN+rVV10", "program": "dft", "energy_above_hull_meV_per_atom": 0, "magnetic_order": "none"}, "notes_on_the_results": {"on_the_method": {"known_error": "We have no test on crystals of molecules or on bands as narrow as its holes', whose masses depend strongly on the functional, and whose real carriers often hop as small polarons."}}, "run_times": {"this_property": ["r²SCAN+rVV10 single point with band energies, 5 runs (36 atoms, 36 k-points): from 10 s (bands at 39 k-points) to 31 s (bands at 320 k-points) on 16 vCPUs (AMD EPYC), summing to 96 s.", "r²SCAN+rVV10 single point with band energies (36 atoms, 36 k-points, bands at 1 k-point): 12 s on 4 vCPUs (AMD EPYC).", "BoltzTraP2, band interpolation and Boltzmann transport (36 atoms, 5 bands, 308 irreducible k-points): 4 s on 4 vCPUs (Intel Xeon).", "Together these used 27 vCPU-minutes."]}}